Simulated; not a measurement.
{"formula": "ScMn6Sn2Ge4", "space_group": "P6/mmm", "property": "magnetic ground state among collinear orders", "method": {"name": "r²SCAN", "program": "dft", "known_error": "On metals of V to Ni other than oxides and halides in our tests, it told rightly whether a magnet has a net moment or is an antiferromagnet in 82 of 96, made strong magnets' net moments 14% too large on average, and gave moments to 13 of 22 that have no magnetic order. Its competing phases and elements may have used any of our builds. Put on one zero, their energies agreed within 0.13 meV per atom in nine of ten, but about one magnetic run in fifty ended in another state."}, "notes": ["The moments are spins alone, and a site's is that within a sphere whose radius is about 0.4 of its atom's shortest bond.", "A label such as Ge2 counts that element's sites, in the structure's order.", "The values with spin–orbit coupling rest on a further run, with no atom moved and the spins started along c. All the others leave it out.", "r²SCAN puts grey tin, the reference for Sn, about 0.1 eV per atom too far below white tin, the metal (against the real difference in Mehl et al., arXiv:2010.07168). So a metal's formation energy can be about 0.1 eV too high for each Sn atom, as our fit to measured intermetallics also finds, with a wide scatter. That changes its energy above the hull only where elemental Sn is a competing phase.", "Plain r²SCAN's moments in the antiferromagnetic metals that we tested were about right where the measured ones are large, but 1 to 2 μB too high where those are about 2 μB or less. Plain r²SCAN also gives moments, small or large, to many metals that have no magnetic order."], "caution": "Some of these results are doubtful; see the notes after them.", "structure": {"cell": {"a": 5.185, "c": 8.585}, "sites": [["Sc", "1a", 0, 0, 0], ["Mn", "6i", 0.5, 0, 0.2353], ["Sn", "2d", "1/3", "2/3", 0.5], ["Ge", "2c", "1/3", "2/3", 0], ["Ge", "2e", 0, 0, 0.3204]], "relaxed_in": "r²SCAN", "starting_structure": "a calculated one from the Open Quantum Materials Database"}, "values": {"magnetic_order": "antiferromagnetic", "kind_of_order_is_decided_in_this_method": true, "net_moment_μB_per_formula_unit": 0.0, "site_moments_μB": {"Mn": [2.59, -2.59], "Sn": [0.12, -0.12], "Ge2": [0.18, -0.18]}, "with_spin_orbit": {"sizes_of_spin_moments_μB": {"Mn": 2.59, "Ge": {"from": 0.0, "to": 0.18}}}, "without_it_on_the_same_k_points": {"sizes_of_spin_moments_μB": {"Mn": 2.59, "Ge": {"from": 0.0, "to": 0.18}}}, "list_of_orders": [{"order": "the ground state's order (spins opposed in none of the Mn–Mn pairs at 2.59 Å, all at 4.06 Å and none at 4.55 Å)", "energy_meV_per_magnetic_atom": -14.8}, {"order": "parallel spins", "energy_meV_per_magnetic_atom": 0}, {"order": "spins opposed in none of the Mn–Mn pairs at 2.59 Å, all at 4.06 Å and all at 4.55 Å", "energy_meV_per_magnetic_atom": 36}, {"order": "spins opposed in none of the Mn–Mn pairs at 2.59 Å, none at 4.06 Å and all at 4.55 Å", "energy_meV_per_magnetic_atom": 40}]}, "ground_state": {"method": "r²SCAN", "program": "dft", "energy_above_hull_meV_per_atom": 63}, "notes_on_the_results": {"notes": ["By their coarse meshes of k-points, the list's energies can be several meV off.", "Spins are parallel out to 2.59 Å, and opposed in all of the Mn–Mn pairs at 4.04 Å and in none at 4.49 Å. The spins form (001) layers 4.0 to 4.5 Å apart, two up and two down.", "This is the lowest state found from 20 collinear starts. The list's distances and energies, per Mn, are from rougher runs with fewer k-points, on the structure relaxed from parallel spins. With the two compared states relaxed and with the full k-points, this state lies 12.5 meV per Mn below parallel spins. The list leaves out further states, from +71 up."]}}